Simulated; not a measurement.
{"formula": "Hf4Mn7Ge6", "space_group": "Im-3m", "property": "magnetic ground state among collinear orders", "method": {"name": "r²SCAN", "program": "dft", "known_error": "On metals of V to Ni other than oxides and halides in our tests, it told rightly whether a magnet has a net moment or is an antiferromagnet in 82 of 96, made strong magnets' net moments 14% too large on average, and gave moments to 13 of 22 that have no magnetic order. Its competing phases and elements may have used any of our builds. Put on one zero, their energies agreed within 0.13 meV per atom in nine of ten, but about one magnetic run in fifty ended in another state."}, "notes": ["The moments are spins alone, and a site's is that within a sphere whose radius is about 0.4 of its atom's shortest bond.", "A label such as Mn1 counts that element's sites, in the structure's order.", "The values with spin–orbit coupling rest on a further run, with no atom moved and the spins started along c. All the others leave it out.", "The polarisation is averaged over about 0.1 eV.", "Moments that are too large can reverse the polarisation's sign, as they do in iron.", "In our tests r²SCAN made most magnetic metals' net moments too large, a few by over half. A weak moment can be several times too large, and even a large one may not be real.", "r²SCAN's large moments on Mn made several metals' volumes over 5% too large in our tests."], "caution": "Some of these results are doubtful; see the notes after them.", "values": {"magnetic_order": "ferrimagnetic", "kind_of_order_is_decided_in_this_method": true, "net_moment_μB_per_formula_unit": 13.06, "magnetisation_T": 0.58, "site_moments_μB": {"Hf": -0.21, "Mn1": -3.12, "Mn2": 2.94, "Ge": -0.04}, "spin_polarisation_at_fermi_level_percent": 4, "with_spin_orbit": {"sizes_of_spin_moments_μB": {"Hf": 0.21, "Mn": {"from": 2.93, "to": 3.12}}, "net_spin_moment_μB_per_formula_unit": 12.97}, "without_it_on_the_same_k_points": {"sizes_of_spin_moments_μB": {"Hf": 0.22, "Mn": {"from": 2.94, "to": 3.12}}, "net_spin_moment_μB_per_formula_unit": 12.97}, "list_of_orders": [{"order": "the ground state's order (spins opposed in none of the Mn2–Mn2 pairs at 2.88 Å and all of the Mn1–Mn2 pairs at 4.55 Å)", "energy_meV_per_magnetic_atom": -77}, {"order": "spins opposed in 1/3 of the Mn2–Mn2 pairs at 2.88 Å and half of the Mn1–Mn2 pairs at 4.55 Å", "energy_meV_per_magnetic_atom": -31}, {"order": "spins opposed in 1/3 of the Mn2–Mn2 pairs at 2.88 Å and 5/6 of the Mn1–Mn2 pairs at 4.55 Å", "energy_meV_per_magnetic_atom": -22}, {"order": "parallel spins", "energy_meV_per_magnetic_atom": 0}, {"order": "spins opposed in all of the Mn2–Mn2 pairs at 2.88 Å and half of the Mn1–Mn2 pairs at 4.55 Å", "energy_meV_per_magnetic_atom": 51}]}, "structure": {"cell": {"a": 8.077}, "sites": [["Hf", "8c", 0.25, 0.25, 0.25], ["Mn", "2a", 0, 0, 0], ["Mn", "12d", 0.25, 0, 0.5], ["Ge", "12e", 0.3108, 0, 0]], "relaxed_in": "r²SCAN", "starting_structure": "a calculated one from the Alexandria database"}, "ground_state": {"method": "r²SCAN", "program": "dft", "energy_above_hull_meV_per_atom": 96}, "notes_on_the_results": {"notes": ["By their coarse meshes of k-points, the list's energies can be several meV off.", "Spins are parallel out to 4.04 Å, and opposed in all of the Mn1–Mn2 pairs at 4.52 Å and in none of the Mn2–Mn2 pairs at 4.95 Å.", "This is the lowest state found from 13 collinear starts. The list's distances and energies, per Mn, are from rougher runs with fewer k-points, on the structure relaxed from parallel spins. With the two compared states relaxed and with the full k-points, this state lies 85 meV per Mn below parallel spins. The list leaves out further states, from +9.7 up."]}}